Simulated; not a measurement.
{"formula": "Tl2CrCl3F", "space_group": "Cmmm", "property": "effective masses", "method": {"name": "r²SCAN+U+rVV10 without spin–orbit coupling or phonons, as the bare bands' conductivity masses, averaged over each edge's carriers at 300 K", "program": "The DFT code and BoltzTraP2 26.3.1"}, "notes": ["A carrier's mass is the harmonic mean over directions.", "The distance to the next band is the least at one k-point, among the states within 0.1 eV of the edge.", "Spin–orbit coupling on its heavy atoms can change the masses markedly.", "The moments are held in their order, which a real crystal may have lost at 300 K. Another order, even of nearly the same energy, can halve or double a heavy mass.", "Values are capped at 50 mₑ. A heavier mass is only rough, and the interpolation's noise can make it far too light.", "These masses can depend strongly on the U, and with the same U two codes differed by a quarter in one of our tests. Real carriers in such a crystal may hop as small polarons, which are left out.", "The remaining notes are on the crystal's structure and ground state.", "In our tests on five chlorides and bromides, the gap in r²SCAN with a U was up to 1.5 eV too narrow. We have tested no fluoride, whose gap may be several eV too narrow.", "With spin–orbit coupling a gap in r²SCAN+U+rVV10 is usually too narrow, so it needn't be nearer the real one than the gap without.", "r²SCAN+U+rVV10 can choose the wrong magnetic order, or give one to a crystal that really has none.", "With a U, an order of the d orbitals can distort a crystal far more than it really does."], "caution": "Some of these results are doubtful; see the notes after them.", "values": {"electron_mass_mₑ": 0.36, "electron_masses_by_direction_mₑ": {"along c": 0.29, "along a": 0.39, "along b": 0.44}, "electron_density_of_states_mass_mₑ": 0.36, "effective_density_of_conduction_states_at_300_K_per_cm3": 5.4e+18, "distance_to_the_next_conduction_band_of_its_spin_eV": 0.54, "hole_mass_mₑ": 4.3, "hole_masses_by_direction_mₑ": {"along a": 1.7, "along b": 9.5, "along c": "over 50"}, "hole_density_of_states_mass_mₑ": 9.5, "effective_density_of_valence_states_at_300_K_per_cm3": 7.3e+20, "distance_to_the_next_valence_band_of_its_spin_eV": 0.8}, "structure": {"cell": {"a": 5.339, "b": 15.396, "c": 3.92}, "sites": [["Tl", "4i", 0, 0.1586, 0], ["Cr", "2c", 0.5, 0, 0.5], ["Cl", "2d", 0, 0, 0.5], ["Cl", "4j", 0, 0.339, 0.5], ["F", "2b", 0.5, 0, 0]], "relaxed_in": "r²SCAN+U+rVV10 (U = 1 eV on Cr)", "starting_structure": "a calculated one from the Alexandria database"}, "ground_state": {"method": "r²SCAN+U+rVV10", "program": "dft", "energy_above_hull_meV_per_atom": 0, "magnetic_order": "antiferromagnetic"}, "notes_on_the_results": {"notes": ["Holes: 1.71 mₑ along a, 9.48 along b and 240 along c, with a harmonic mean of 4.31. Their density-of-states mass, with all bands and valleys, is 9.49 mₑ. At the edge's own wavevector, the next band of its spin lies 0.98 eV lower. Among the states within 0.1 eV of the edge, that vertical distance falls to about 0.80 eV.", "The gap of these bands, 1.29 eV, is well under HSE06's, 2.24, but HSE06 can overstate the gaps of such compounds, so either may be the nearer.", "The magnetic cell is twice as large as the crystal's primitive cell. That folds the bands, so the next band can be the same one, brought from another wavevector.", "The remaining notes are on the crystal's structure and ground state.", "The crystal's relaxation began in space group Immm with 7 atoms in the primitive cell, and didn't keep that symmetry.", "The lowest calculated mixture of competing phases rests on the fitted energy of Cr, with which that metal's compounds are usually off by 0.1 eV for each of its atoms, and seldom by over 0.3. Alloys and other metal-rich compounds of Cr are left out in r²SCAN+U+rVV10, and one of them might lower the mixture."], "on_the_method": {"known_error": "We have no test on magnets or on bands as narrow as its holes', whose masses depend strongly on the functional and the U, and whose real carriers often hop as small polarons."}}, "run_times": {"this_property": ["r²SCAN+U+rVV10 single point with band energies, 6 runs (14 atoms, 144 k-points, spin-polarised): from 24 s (bands at 103 k-points) to 99 s (bands at 320 k-points) on 16 vCPUs (Intel Xeon), summing to 4.8 min.", "BoltzTraP2, band interpolation and Boltzmann transport (14 atoms, 4 bands, 683 irreducible k-points): 35 s on 4 vCPUs (AMD EPYC).", "Together these used 79 vCPU-minutes."]}}